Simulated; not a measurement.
{"formula": "Na3LiRu2O6", "space_group": "C2/m", "property": "orbital make-up of the electronic states", "method": {"name": "r²SCAN, with Löwdin's projections of the states", "program": "our DFT code", "known_error": "In our tests on 61 crystals, our DFT code and VASP agreed within 0.05 eV on a centre and 1 point on a share nine times in ten, but another choice of orbitals often changes a share by 10 to 60% of itself, and typically moves a centre by 0.1 eV, or by 0.3 for an early metal's d and 0.7 for a metal's p."}, "notes": ["Our DFT code projects the states on free atoms' orbitals, made orthogonal by Löwdin's method, and our own script averages over energy, so counts and shares are approximate.", "A shell's centre is the mean energy of the middle 80% of its filled states, over all its element's atoms, and its marks are the means around their 10% and 90% points. Its count includes its share of the bonds, so a formally empty shell has one too.", "What a shell has below the lowest energy that is counted, as in the 2s bands of N, O and F, is left out, so its count can be short.", "Energies are from the valence-band top, and states are counted down to −12 eV. A shell may have gaps between its marks, so its centre is a mean and needn't be a level. Weight in a distant band can pull a mark far out, and the centre too.", "The shares of the highest filled and the lowest empty state are means over any states that are degenerate with them. Those within 0.3 eV can differ, since a flatter band nearby can outweigh that state.", "The rest of the states lies in shells that aren't named, such as most elements' outer s, or in no orbital, as between the atoms. Most metals' empty p shells aren't projected on, so their neighbours' counts and shares take in part of that weight.", "The remaining notes are on the crystal's structure and ground state.", "r²SCAN can choose the wrong magnetic order, or give one to a crystal that really has none."], "caution": "The crystal's structure or ground state is in some doubt; see the notes after the results.", "values": {"filled_shells": {"Ru 4d": {"electrons_per_atom": 5.9, "centre_eV": -3.63, "lower_mark_eV": -6.6, "upper_mark_eV": -0.3}, "O 2p": {"electrons_per_atom": 5.0, "centre_eV": -4.18, "lower_mark_eV": -6.3, "upper_mark_eV": -2.0}}, "shares_within_0.3_eV_of_the_valence_band_top_percent": {"Ru 4d": 75, "O 2p": 23, "the rest": 2}, "shares_within_0.3_eV_of_the_conduction_band_bottom_percent": {"Ru 4d": 70, "O 2p": 27, "the rest": 3}, "shares_of_the_highest_filled_state_percent": {"Ru 4d": 77, "O 2p": 21, "the rest": 2}, "shares_of_the_lowest_empty_state_percent": {"Ru 4d": 65, "O 2p": 30, "the rest": 5}}, "structure": {"cell": {"a": 5.339, "b": 9.101, "c": 5.534, "beta": 108.8}, "sites": [["Na", "2a", 0, 0, 0], ["Na", "4g", 0, 0.3403, 0], ["Li", "2d", 0, 0.5, 0.5], ["Ru", "4h", 0, 0.1683, 0.5], ["O", "4i", 0.215, 0, 0.7034], ["O", "8j", 0.2416, 0.3223, 0.7045]], "relaxed_in": "r²SCAN", "starting_structure": "a calculated one from the Open Quantum Materials Database"}, "ground_state": {"method": "r²SCAN", "program": "our DFT code", "energy_above_hull_meV_per_atom": 0, "magnetic_order": "antiferromagnetic"}, "notes_on_the_results": {"notes": ["The remaining notes are on the crystal's structure and ground state.", "In its magnetic order, a distortion strains the crystal by up to 1.4% and shifts atoms by up to 0.04 Å, which is averaged out in the structure that is given.", "Without a U, the gap in r²SCAN of a compound with moments on an open d shell can be several times too narrow.", "The ground state leaves out spin–orbit coupling, which is strong on Ru, and can change or remove the moments, and with them the order and any gap."]}, "run_times": {"this_property": ["Our DFT code, r²SCAN single point with density of states (24 atoms, 144 k-points, 847-point k-mesh for the density of states, spin-polarised): 64 s on 16 vCPUs (AMD EPYC)."]}}